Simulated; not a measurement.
{"formula": "Sc4Mg", "space_group": "I4/mmm", "property": "Bader charges", "method": {"name": "r²SCAN, with Bader's analysis of the density", "program": "our DFT code", "known_error": "In our tests on over 100 crystals, our DFT code's and VASP's mean charges of an element differed by 0.01 e in the median, and by about 0.3 e at most, in perchlorates, where our DFT code's match a calculation with all the electrons."}, "notes": ["A Bader charge is not an oxidation state: in a salt it's usually smaller, and in an alloy it also counts how the atoms share the space.", "Our own script averages the atoms' charges, and gives any maximum of the density on a bond between two like atoms of a non-metal or metalloid to those atoms.", "Electrons between the atoms, as in an electride, count as an atom's unless the density has a maximum there.", "The remaining notes are on the crystal's structure and ground state.", "r²SCAN can give a metal moments that are too large, or that the real one lacks, and can choose the wrong order."], "caution": "Some of these results are doubtful; see the notes after them.", "structure": {"cell": {"a": 3.317, "c": 22.428}, "sites": [["Sc", "4e", 0, 0, 0.197], ["Sc", "4e", 0, 0, 0.4027], ["Mg", "2a", 0, 0, 0]], "relaxed_in": "r²SCAN", "starting_structure": "a calculated one from the Alexandria database"}, "values": {"mean_charges_e": {"Sc": null, "Mg": -0.73}, "mean_basin_volumes_Å3": {"Sc": 21.9, "Mg": 28.0}, "electrons_outside_the_atoms_per_formula_unit": null}, "ground_state": {"method": "r²SCAN", "program": "our DFT code", "energy_above_hull_meV_per_atom": 27, "magnetic_order": "ferromagnetic", "kind_of_order_is_decided_in_this_method": false}, "notes_on_the_results": {"notes": ["The density has maxima away from the nuclei, whose 0.94 electrons per formula unit belong to no atom.", "Some are so faint that a small change of the density could remove them. Sc has +0.42 e with them and about +0.18 without, so its charge is not settled.", "The basins leave out 6% of the cell, where the density is under 0.001 electrons per bohr³ or belongs to no atom.", "The remaining notes are on the crystal's structure and ground state.", "The magnetic order is undecided, since the lowest states are too close to rank with confidence."]}, "run_times": {"this_property": ["Our DFT code, r²SCAN single point with Bader charges (5 atoms, 1,024 k-points, spin-polarised): 64 s on 4 vCPUs (AMD EPYC)."]}}